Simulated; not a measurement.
{"formula": "SrMoON2", "space_group": "P1", "property": "refractive index and optical absorption", "method": {"name": "r²SCAN by independent particles, moved to HSE06's gap, without excitons, local fields, phonons or spin–orbit coupling", "program": "dft", "known_error": "In our tests on 54 crystals with direct gaps over 1.2 eV, it missed the refractive index measured below the gap by 3% on average, while Abbe numbers were about a quarter too high, and absorption near the edge was often only half the measured."}, "notes": ["The onsets share the error of HSE06's gap. In our tests on 150 semiconductors to which it gave 1 to 4 eV, HSE06 missed the measured gap by 0.3 eV on average, and was up to about 1 eV too narrow in ionic ones.", "The remaining notes are on the crystal's structure and ground state.", "The gap in r²SCAN is typically 20 to 30% too narrow, by our tests."], "caution": "Some of these results are doubtful; see the notes after them.", "values": {"refractive_index_at_long_wavelengths": 2.87, "electronic_permittivity": 8.25, "refractive_index_at_589_nm": 3.26, "refractive_index_at_589_nm_by_polarisation": {"at 46° from c": 2.99, "at 28° from b": 3.17, "at 32° from a": 3.61}, "birefringence_at_long_wavelengths": 0.312, "birefringence_at_589_nm": 0.622, "abbe_number": null, "onset_of_direct_absorption_at_1_per_μm_eV": 1.88, "onset_above_band_gap_eV": 0.13, "onset_of_direct_absorption_at_10_per_μm_eV": 2.75, "direct_absorption_at_589_nm_per_μm": 5.3, "efficiency_of_an_ideal_solar_cell_0.5_μm_thick_by_direct_absorption_percent": 24.5}, "structure": {"cell": {"a": 5.609, "b": 5.685, "c": 9.839, "alpha": 75.33, "beta": 74, "gamma": 61.17}, "sites": [["Sr", "1a", 0, 0, 0], ["Sr", "1a", 0.228, 0.2841, 0.2435], ["Sr", "1a", 0.4872, 0.5437, 0.4799], ["Sr", "1a", 0.7428, 0.7708, 0.7432], ["Mo", "1a", 0.1072, 0.1617, 0.6083], ["Mo", "1a", 0.3952, 0.3865, 0.8533], ["Mo", "1a", 0.6302, 0.6259, 0.103], ["Mo", "1a", 0.8351, 0.9329, 0.367], ["O", "1a", 0.2409, 0.7508, 0.2723], ["O", "1a", 0.2714, 0.1744, 0.7846], ["O", "1a", 0.4901, 0.0067, 0.0406], ["O", "1a", 0.775, 0.7118, 0.2703], ["N", "1a", 0.0112, 0.4991, 0.5287], ["N", "1a", 0.2674, 0.6978, 0.7444], ["N", "1a", 0.468, 0.5324, 0.0038], ["N", "1a", 0.5165, 1.0069, 0.5044], ["N", "1a", 0.7382, 0.2445, 0.2459], ["N", "1a", 0.7605, 0.2203, 0.7693], ["N", "1a", 0.9718, 0.5125, 0.0023], ["N", "1a", 0.9976, 0.0334, 0.498]], "relaxed_in": "r²SCAN", "starting_structure": "a calculated one from the Open Quantum Materials Database"}, "ground_state": {"method": "r²SCAN", "program": "dft", "energy_above_hull_meV_per_atom": 0, "magnetic_order": "none"}, "notes_on_the_results": {"notes": ["Every transition is moved up by 0.63 eV, which makes the least direct gap 1.75 eV, as in HSE06. That is also its band gap.", "The transition across r²SCAN's least direct gap, at Γ, is weak: its Kane energy 2|p|²/m is 0.14 eV, as a mean over polarisations. The first transition at that point whose mean Kane energy is 1 eV or more lies 2.07 eV higher.", "Some polarisation reaches 1 per μm at 1.79 eV, and at 2.36 eV all of them do, a spread of 0.57 eV. The first polarisation lies at 25° from a and the last at 42° from b, 81° apart.", "Up to 9 eV, the mean ε₂, smoothed, has peaks of 11 at 4.5 eV and 5.8 at 7.9 eV.", "Light of 589 nm lies above the direct gap, so the index there is the real part of a complex one, which we haven't tested and which can change fast with the wavelength. The mean index rises by 0.2014 from 656 to 486 nm, for an Abbe number of 11.2, which doesn't count, since the crystal absorbs at or near those wavelengths.", "Sunlight (AM1.5G) offers 21.0 mA/cm² above the band gap of 1.75 eV, of which a film 500 nm thick on a mirror, with no reflection at its front, absorbs 18.3. With only the radiative loss of a perfect absorber with that gap, a film's efficiency would be 24.5%."]}, "run_times": {"this_property": ["HSE06 single point with band energies (20 atoms, 75 k-points, bands at 7 k-points): 59 s on 32 vCPUs (AMD EPYC).", "r²SCAN single point with independent-particle optics, 2 runs (20 atoms, 75 k-points): 27 s (1 k-point for the optics, 66 empty bands) and 5.2 min (98 empty bands) on 16 vCPUs (AMD EPYC).", "Together these used 2.0 vCPU-hours."]}}